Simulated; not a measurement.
{"formula": "Sn7GeO16", "space_group": "Immm", "property": "point defect", "of": {"defect": "Al on Sn's site", "site": ["Sn", "2a", 0, 0, 0]}, "method": {"name": "r²SCAN supercell at one k-point, searched from several starting structures in PBEsol, relaxed in VASP, given its energies by single points in our DFT code, corrected for its size, and set against HSE06's band edges", "program": "VASP 6.6.1 for the supercells' structures, with our DFT code for their energies, our DFT code for the band edges and the permittivity, and pydefect 0.10.1 for the correction", "known_error": "Twenty-four acceptors' levels were 0.26 eV from measured ones on average, and mostly too deep, and localised holes were up to 0.8 eV too deep; formation energies were 0.5 eV off for Schottky and Frenkel pairs, nearly all in halides, and a like calculation of neutral oxygen vacancies was 0.8 eV off. All those tests but the oxygen vacancies' had VASP's energies for the supercells, and not our DFT code's. The cells weren't relaxed again in our DFT code, which would usually change the energies only slightly. A capture's relaxation and emission peak are more sensitive to that."}, "notes": ["O₂ is taken as no richer than at 1000 K and 1 bar, and all else is at 0 K.", "The remaining notes are on the crystal's structure and ground state.", "The gap of an oxide of Zn, Cd, In or tetravalent Sn in r²SCAN is often half the real one."], "caution": "Some of these results are doubtful; see the notes after them.", "structure": {"cell": {"a": 6.671, "b": 6.682, "c": 12.634}, "sites": [["Sn", "2a", 0, 0, 0], ["Sn", "4i", 0, 0, 0.2544], ["Sn", "4j", 0.5, 0, 0.1233], ["Sn", "4j", 0.5, 0, 0.3765], ["Ge", "2c", 0.5, 0.5, 0], ["O", "4e", 0.3035, 0, 0], ["O", "4f", 0.2051, 0.5, 0], ["O", "8l", 0, 0.1872, 0.3849], ["O", "8l", 0, 0.1944, 0.1268], ["O", "8m", 0.3064, 0, 0.2491]], "relaxed_in": "r²SCAN", "starting_structure": "an ordered model of a disordered alloy, made by putting other elements into a structure from the Materials Project or the Crystallography Open Database and relaxing it with the learned potential PET-OMat"}, "values": {"host_band_gap_eV": 2.84, "stable_charges": [0, -1], "further_charges_may_be_stable": true, "transition_levels": [{"charges": "0/-1", "above_valence_band_eV": 0.95, "below_conduction_band_eV": 1.89, "kind": "hole localised at the defect"}], "formation_energy_with_fermi_level_at_valence_band_top_eV": {"+1": null, "0": 2.09, "-1": 3.04}, "formation_energy_with_fermi_level_in_mid_gap_eV": 1.62, "growth_for_these_energies": {"favours_the_defect": "most", "chemical_potentials_from_elements_at_0_K_eV": {"Al": -6.67, "Sn": -3.41}, "in_equilibrium_with": ["the phases into which the crystal would decompose, in its place", "O₂ gas at 1000 K and 1 bar", "solid SnO₂ from the Materials Project", "solid Al₂GeO₅ (structure by analogy)"]}, "unpaired_electrons": {"0": 1, "-1": 0}, "capture_of_a_carrier": {"charge_before": 0, "captures": "electron", "zero_phonon_line_eV": 1.89, "relaxation_energy_eV": 0.96, "mean_phonon_energy_meV": 62, "huang_rhys_factor": 15.5, "classical_barrier_to_nonradiative_capture_eV": 0.22, "emission_peak_if_radiative_eV": 0.93, "emission_width_at_300_K_eV": 0.63}}, "ground_state": {"method": "r²SCAN", "program": "our DFT code", "energy_above_hull_meV_per_atom": 20, "magnetic_order": "none"}, "notes_on_the_results": {"notes": ["Charges from +1 to −1 were calculated, in a supercell of 120 atoms whose images lie 12.3 Å apart. There, at one mean-value k-point, away from Γ, VASP relaxed eleven defect structures with PBEsol, and then, with r²SCAN, the best at each charge that the defect held. A relaxation stops, often at its first step in the second functional, once it is predicted to gain under 4 meV more in the first or 8 meV in the second, and that gain is counted. One that runs out of steps may have up to 50 meV left. The size correction (after Kumagai and Oba) uses a static permittivity of 9.9 to 13.1 by axis. Of three sites it is on the one that is lowest at a charge of −1, by 0.01 and 0.13 eV in PBEsol. Its other charges were started only there, and on another site its levels may differ. Of the four sites that Sn has, only three were calculated.", "Aligned by the mean electrostatic potential, HSE06's valence-band top lies 0.90 eV below r²SCAN's, and its conduction-band bottom 0.17 eV above r²SCAN's, whose gap is 1.76 eV with the supercell's settings. These values leave out spin–orbit coupling, which hardly changes the ground state's gap. Unless it is said below, a deep level stays put while those edges move, so its depth changes by that edge's shift.", "The formation energies and levels are from single points in our DFT code with r²SCAN, at the same k-point, on the structures that VASP relaxed: the perfect cell's and the defect's at charges of +1, 0 and −1, and also as the trapped hole distorts it. The elements' energies are our DFT code's too, as the chemical potentials are. The structures, the spins, the orbitals that decide which states count and the relaxation that follows a capture are VASP's. So are r²SCAN's own gap and band edges above, and the energy by which the perfect crystal traps a carrier, which therefore compares only roughly with the energies here.", "At the level (0/−1) the hole is localised on a single O (one with 1 Al and 2 Sn neighbours). Its energy is taken from the orbital that it empties, in the distorted cell with that orbital filled, since r²SCAN would spread it out, and moves with the valence-band top from r²SCAN to HSE06. It isn't known whether the defect can turn positive, since no starting structure put a second hole into the first one's distortion.", "At a charge of −1, it has 6 O at 1.92 to 1.95 Å, where Sn had 6 O at 2.02 to 2.06 Å. At a charge of 0 the defect has the localised hole. 74% of its orbital is on one O. The O's bond to Al, of 1.92 Å, lengthens by 0.09 Å, and its 2 bonds to Sn, of 2.03 Å, lengthen by 0.12 Å.", "At a charge of +1 it or the atoms near it can rearrange, but the best such structure that was found didn't come out stable: it has 6 O at 1.79 to 2.03 Å, where Sn had 6 O at 2.02 to 2.06 Å, and lies 0.3 Å off the site, and one O atom has moved 0.9 Å off its site.", "These energies put the crystal 20 meV per atom above its competing phases of other formulas, which is within the functional's error, so it is taken as level with them, which narrows the chemical potentials' range or fixes them.", "At a charge of 0 the defect can capture an electron from the conduction-band bottom, which frees 1.89 eV. The atoms then move, by 2.1 amu^½ Å in mass-weighted distance, and give 0.96 eV to phonons, so the emission peaks at 0.93 eV. Of that relaxation, 0.27 eV is the correction for the cell's size, mostly for the ions' polarisation beyond it. The motion and its forces are only those within the cell. By the forces that set off that motion, the phonons' mean energy is 62 meV, and so the Huang–Rhys factor is 15. That makes the band 0.58 eV wide at half its height in the cold, and 0.63 eV at 300 K. The two states' parabolas cross 0.22 eV up, which is the classical barrier to capture without light. Any error in HSE06's gap passes into these energies. Stiff modes rule the phonons' mean energy, so the Huang–Rhys factor is a lower bound. In our tests in GaN, this method's emission peaks were 0.15 to 0.9 eV too low.", "By this method a hole also traps itself in the perfect crystal, by 0.26 eV, so no more than the rest of its depth binds it to the defect.", "Only the nearest neighbours are listed, so longer bonds may be left out. HSE06 often makes so wide a gap too narrow, by a few tenths of an eV or, in the widest, by over 2 eV, so levels may lie further from one edge or both than is given, and one just inside the true gap may be missed. The edges' error also passes into the formation energies of charged states, and of those with a shallow or localised carrier.", "With two or more holes, this defect may have a lower structure than the search found, since two O atoms can then bond, and not every pair was tried. So the values that this is likeliest to change aren't given, and the others are for the structures that were found."]}, "run_times": {"this_property": ["Our DFT code, r²SCAN single point, 6 runs: from 11 s (24 atoms, 32 k-points) to 6.1 min (120 atoms, 1 k-point, spin-polarised) on 4 vCPUs, summing to 16 min.", "Our DFT code, HSE06 single point (24 atoms, 32 k-points): 51 s on 16 vCPUs (AMD EPYC).", "Our DFT code, r²SCAN single point with band energies, 2 runs (24 atoms, 75 k-points): 14 s (bands at 4 k-points) and 42 s (bands at 15 k-points) on 4 vCPUs.", "Our DFT code, r²SCAN DFPT Γ-point phonons, permittivity and Born charges with their ground state (24 atoms, 72 k-points, further k-points of its own for the field's response): 2.2 min on 16 vCPUs (AMD EPYC).", "pydefect, finite-size charge corrections, 16 runs: 2 to 4 s each on 4 vCPUs (AMD EPYC), summing to 47 s.", "Its runs, timed or not, include those on the perfect crystal, and any on an element, but not those behind its hull of competing phases."]}}